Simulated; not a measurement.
{"series": "dissociative adsorption, as the site's atoms change (reaction: SiHCl₃(g) → SiHCl₂* + Cl*; crystal: Ge; face: (001)-2×1; cover of the other sites: H; site: the two atoms of one dimer)", "what_changes": "the site's atoms", "about": "These values are gathered from the members' own records, and the series may have further members that aren't given here. A pair of members is compared in the methods that have both. The methods disagree on it if two put it in opposite orders, each by more than any stated margin, and it's otherwise too close to tell if one is within that margin. Signs are counted likewise. A percentage is null where the mean size is within the margin. Agreement between methods doesn't show that they're right.", "quantities": [{"quantity": "the barrier from the lowest earlier minimum on the surface to the saddle, in eV", "methods_and_checks": ["Plane-wave PAW DFT on slabs in the DFT code, with no zero-point terms. A learned potential proposed the structures, r²SCAN+rVV10 converged them, and any other method is a single point on those. This sort of step missed our check against measurements. Against 3 measured activation energies of hydrides' and HCl's sticking on Si(001) and Ge(001), with zero-point terms added and the lowest of our mechanisms for each, r²SCAN+rVV10 was off by 0.33 eV on average (98% of their mean size), and too low in each. On the same structures the error was 0.26 eV (77%) in HSE06-D3(BJ), 0.21 eV (62%) in rev-vdW-DF2, 0.19 eV (57%) in RPBE. An apparent activation energy of sticking is only a rough measure of the saddle's energy from the gas. RPBE has no dispersion term, so can put a state that dispersion binds, as it does a large adsorbed molecule, far too high. The methods' agreement is therefore also counted without it. A value “on a cluster” is a hybrid's on the slab, corrected to the named method on a cluster that is cut from it, and so isn't independent of that hybrid's."], "members": [{"member": "at the two atoms of one dimer (bare Ge and bare B)", "note": "Its own record lists a doubt. One of its states has partly filled levels, and so no true spin state. Its reaction energy is for the product in which SiHCl₂ goes to the B atom and Cl to the Ge atom, and its other values are for a path on which SiHCl₂ goes to the Ge atom and Cl to the B atom.", "r²SCAN+rVV10": 0.46, "HSE06-D3(BJ)": 0.43, "rev-vdW-DF2": 0.38, "RPBE": 0.4, "ωB97M-V on a cluster": 0.62}, {"member": "at the two atoms of one dimer (bare Ge and bare Ga)", "r²SCAN+rVV10": 0.62, "HSE06-D3(BJ)": 0.68, "rev-vdW-DF2": 0.56, "RPBE": 0.44, "ωB97M-V on a cluster": 0.87}, {"member": "at the two atoms of one dimer (bare Ge and bare Ge)", "r²SCAN+rVV10": 0.35, "HSE06-D3(BJ)": 0.35, "rev-vdW-DF2": 0.43, "RPBE": 0.52, "ωB97M-V on a cluster": 0.47}, {"member": "at the two atoms of one dimer (bare Ge and bare P)", "note": "Its value was withheld."}, {"member": "at the two atoms of one dimer (bare Ge and bare Si)", "r²SCAN+rVV10": 0.28, "HSE06-D3(BJ)": 0.34, "rev-vdW-DF2": 0.34, "RPBE": 0.17, "ωB97M-V on a cluster": 0.39}, {"member": "at the two atoms of one dimer (bare Ge and bare Sn)", "r²SCAN+rVV10": 0.56, "HSE06-D3(BJ)": 0.63, "rev-vdW-DF2": 0.68, "RPBE": 0.59, "ωB97M-V on a cluster": 0.73}], "agreement": {"margin": 0.03, "all methods but RPBE and ωB97M-V on a cluster": {"on_each_member's_sign": {"agree": 5, "disagree": 0}, "on_each_pair's_order": {"agree": 7, "disagree": 2, "too_close_to_tell": 1}}, "all methods": {"on_each_member's_sign": {"agree": 5, "disagree": 0}, "on_each_pair's_order": {"agree": 6, "disagree": 3, "too_close_to_tell": 1}}, "HSE06-D3(BJ) against r²SCAN+rVV10": {"on_each_member's_sign": {"agree": 5, "disagree": 0}, "on_each_pair's_order": {"agree": 9, "disagree": 0, "too_close_to_tell": 1}, "mean_difference": 0.032, "mean_absolute_difference_as_percent_of_the_mean_size": 9.7, "mean_absolute_difference_in_changes_between_members_as_percent_of_their_mean_size": 29.2}, "rev-vdW-DF2 against r²SCAN+rVV10": {"on_each_member's_sign": {"agree": 5, "disagree": 0}, "on_each_pair's_order": {"agree": 8, "disagree": 2}, "mean_difference": 0.024, "mean_absolute_difference_as_percent_of_the_mean_size": 17.6, "mean_absolute_difference_in_changes_between_members_as_percent_of_their_mean_size": 60.7}, "RPBE against r²SCAN+rVV10": {"on_each_member's_sign": {"agree": 5, "disagree": 0}, "on_each_pair's_order": {"agree": 7, "disagree": 3}, "mean_difference": -0.03, "mean_absolute_difference_as_percent_of_the_mean_size": 24.2, "mean_absolute_difference_in_changes_between_members_as_percent_of_their_mean_size": 94.4}, "ωB97M-V on a cluster against r²SCAN+rVV10": {"on_each_member's_sign": {"agree": 5, "disagree": 0}, "on_each_pair's_order": {"agree": 10, "disagree": 0}, "mean_difference": 0.162, "mean_absolute_difference_as_percent_of_the_mean_size": 35.7, "mean_absolute_difference_in_changes_between_members_as_percent_of_their_mean_size": 37.1}}}, {"quantity": "the largest rise on the whole way from the reactants to the products, any desorption included, in eV", "methods_and_checks": ["Plane-wave PAW DFT on slabs in the DFT code, with no zero-point terms. A learned potential proposed the structures, r²SCAN+rVV10 converged them, and any other method is a single point on those. This sort of step missed our check against measurements. Against 3 measured activation energies of hydrides' and HCl's sticking on Si(001) and Ge(001), with zero-point terms added and the lowest of our mechanisms for each, r²SCAN+rVV10 was off by 0.33 eV on average (98% of their mean size), and too low in each. On the same structures the error was 0.26 eV (77%) in HSE06-D3(BJ), 0.21 eV (62%) in rev-vdW-DF2, 0.19 eV (57%) in RPBE. An apparent activation energy of sticking is only a rough measure of the saddle's energy from the gas. RPBE has no dispersion term, so can put a state that dispersion binds, as it does a large adsorbed molecule, far too high. The methods' agreement is therefore also counted without it. A value “on a cluster” is a hybrid's on the slab, corrected to the named method on a cluster that is cut from it, and so isn't independent of that hybrid's."], "members": [{"member": "at the two atoms of one dimer (bare Ge and bare B)", "note": "Its own record lists a doubt. One of its states has partly filled levels, and so no true spin state. Its reaction energy is for the product in which SiHCl₂ goes to the B atom and Cl to the Ge atom, and its other values are for a path on which SiHCl₂ goes to the Ge atom and Cl to the B atom.", "r²SCAN+rVV10": 0.46, "HSE06-D3(BJ)": 0.43, "rev-vdW-DF2": 0.38, "RPBE": 0.74, "ωB97M-V on a cluster": 0.62}, {"member": "at the two atoms of one dimer (bare Ge and bare Ga)", "r²SCAN+rVV10": 0.62, "HSE06-D3(BJ)": 0.68, "rev-vdW-DF2": 0.56, "RPBE": 0.81, "ωB97M-V on a cluster": 0.87}, {"member": "at the two atoms of one dimer (bare Ge and bare Ge)", "r²SCAN+rVV10": 0.35, "HSE06-D3(BJ)": 0.35, "rev-vdW-DF2": 0.43, "RPBE": 0.66, "ωB97M-V on a cluster": 0.47}, {"member": "at the two atoms of one dimer (bare Ge and bare P)", "note": "Its value was withheld."}, {"member": "at the two atoms of one dimer (bare Ge and bare Si)", "r²SCAN+rVV10": 0.28, "HSE06-D3(BJ)": 0.34, "rev-vdW-DF2": 0.34, "RPBE": 0.55, "ωB97M-V on a cluster": 0.39}, {"member": "at the two atoms of one dimer (bare Ge and bare Sn)", "r²SCAN+rVV10": 0.56, "HSE06-D3(BJ)": 0.63, "rev-vdW-DF2": 0.68, "RPBE": 0.85, "ωB97M-V on a cluster": 0.73}], "agreement": {"margin": 0.03, "all methods but RPBE and ωB97M-V on a cluster": {"on_each_member's_sign": {"agree": 5, "disagree": 0}, "on_each_pair's_order": {"agree": 7, "disagree": 2, "too_close_to_tell": 1}}, "all methods": {"on_each_member's_sign": {"agree": 5, "disagree": 0}, "on_each_pair's_order": {"agree": 7, "disagree": 2, "too_close_to_tell": 1}}, "HSE06-D3(BJ) against r²SCAN+rVV10": {"on_each_member's_sign": {"agree": 5, "disagree": 0}, "on_each_pair's_order": {"agree": 9, "disagree": 0, "too_close_to_tell": 1}, "mean_difference": 0.032, "mean_absolute_difference_as_percent_of_the_mean_size": 9.7, "mean_absolute_difference_in_changes_between_members_as_percent_of_their_mean_size": 29.2}, "rev-vdW-DF2 against r²SCAN+rVV10": {"on_each_member's_sign": {"agree": 5, "disagree": 0}, "on_each_pair's_order": {"agree": 8, "disagree": 2}, "mean_difference": 0.024, "mean_absolute_difference_as_percent_of_the_mean_size": 17.6, "mean_absolute_difference_in_changes_between_members_as_percent_of_their_mean_size": 60.7}, "RPBE against r²SCAN+rVV10": {"on_each_member's_sign": {"agree": 5, "disagree": 0}, "on_each_pair's_order": {"agree": 9, "disagree": 1}, "mean_difference": 0.268, "mean_absolute_difference_as_percent_of_the_mean_size": 59.0, "mean_absolute_difference_in_changes_between_members_as_percent_of_their_mean_size": 29.2}, "ωB97M-V on a cluster against r²SCAN+rVV10": {"on_each_member's_sign": {"agree": 5, "disagree": 0}, "on_each_pair's_order": {"agree": 10, "disagree": 0}, "mean_difference": 0.162, "mean_absolute_difference_as_percent_of_the_mean_size": 35.7, "mean_absolute_difference_in_changes_between_members_as_percent_of_their_mean_size": 37.1}}}, {"quantity": "the saddle's energy from the gas, in eV", "methods_and_checks": ["Plane-wave PAW DFT on slabs in the DFT code, with no zero-point terms. A learned potential proposed the structures, r²SCAN+rVV10 converged them, and any other method is a single point on those. This sort of step missed our check against measurements. Against 3 measured activation energies of hydrides' and HCl's sticking on Si(001) and Ge(001), with zero-point terms added and the lowest of our mechanisms for each, r²SCAN+rVV10 was off by 0.33 eV on average (98% of their mean size), and too low in each. On the same structures the error was 0.26 eV (77%) in HSE06-D3(BJ), 0.21 eV (62%) in rev-vdW-DF2, 0.19 eV (57%) in RPBE. An apparent activation energy of sticking is only a rough measure of the saddle's energy from the gas. RPBE has no dispersion term, so can put a state that dispersion binds, as it does a large adsorbed molecule, far too high. The methods' agreement is therefore also counted without it. A value “on a cluster” is a hybrid's on the slab, corrected to the named method on a cluster that is cut from it, and so isn't independent of that hybrid's."], "members": [{"member": "at the two atoms of one dimer (bare Ge and bare B)", "note": "Its own record lists a doubt. One of its states has partly filled levels, and so no true spin state. Its reaction energy is for the product in which SiHCl₂ goes to the B atom and Cl to the Ge atom, and its other values are for a path on which SiHCl₂ goes to the Ge atom and Cl to the B atom.", "r²SCAN+rVV10": 0.08, "HSE06-D3(BJ)": -0.13, "rev-vdW-DF2": 0.03, "RPBE": 0.74, "ωB97M-V on a cluster": 0.1}, {"member": "at the two atoms of one dimer (bare Ge and bare Ga)", "r²SCAN+rVV10": 0.13, "HSE06-D3(BJ)": -0.01, "rev-vdW-DF2": 0.15, "RPBE": 0.81, "ωB97M-V on a cluster": 0.21}, {"member": "at the two atoms of one dimer (bare Ge and bare Ge)", "r²SCAN+rVV10": -0.03, "HSE06-D3(BJ)": -0.16, "rev-vdW-DF2": 0.07, "RPBE": 0.66, "ωB97M-V on a cluster": -0.04}, {"member": "at the two atoms of one dimer (bare Ge and bare P)", "note": "Its value was withheld."}, {"member": "at the two atoms of one dimer (bare Ge and bare Si)", "r²SCAN+rVV10": -0.14, "HSE06-D3(BJ)": -0.3, "rev-vdW-DF2": -0.05, "RPBE": 0.55, "ωB97M-V on a cluster": -0.21}, {"member": "at the two atoms of one dimer (bare Ge and bare Sn)", "r²SCAN+rVV10": 0.13, "HSE06-D3(BJ)": 0.01, "rev-vdW-DF2": 0.28, "RPBE": 0.85, "ωB97M-V on a cluster": 0.13}], "agreement": {"margin": 0.03, "all methods but RPBE and ωB97M-V on a cluster": {"on_each_member's_sign": {"agree": 1, "disagree": 2, "too_close_to_tell": 2}, "on_each_pair's_order": {"agree": 8, "disagree": 1, "too_close_to_tell": 1}}, "all methods": {"on_each_member's_sign": {"agree": 0, "disagree": 3, "too_close_to_tell": 2}, "on_each_pair's_order": {"agree": 7, "disagree": 2, "too_close_to_tell": 1}}, "HSE06-D3(BJ) against r²SCAN+rVV10": {"on_each_member's_sign": {"agree": 1, "disagree": 1, "too_close_to_tell": 3}, "on_each_pair's_order": {"agree": 8, "disagree": 0, "too_close_to_tell": 2}, "mean_difference": -0.152, "mean_absolute_difference_as_percent_of_the_mean_size": 149.0, "mean_absolute_difference_in_changes_between_members_as_percent_of_their_mean_size": 30.0}, "rev-vdW-DF2 against r²SCAN+rVV10": {"on_each_member's_sign": {"agree": 3, "disagree": 0, "too_close_to_tell": 2}, "on_each_pair's_order": {"agree": 8, "disagree": 1, "too_close_to_tell": 1}, "mean_difference": 0.062, "mean_absolute_difference_as_percent_of_the_mean_size": 80.4, "mean_absolute_difference_in_changes_between_members_as_percent_of_their_mean_size": 68.6}, "RPBE against r²SCAN+rVV10": {"on_each_member's_sign": {"agree": 3, "disagree": 1, "too_close_to_tell": 1}, "on_each_pair's_order": {"agree": 9, "disagree": 0, "too_close_to_tell": 1}, "mean_difference": 0.688, "mean_absolute_difference_as_percent_of_the_mean_size": 674.5, "mean_absolute_difference_in_changes_between_members_as_percent_of_their_mean_size": 18.6}, "ωB97M-V on a cluster against r²SCAN+rVV10": {"on_each_member's_sign": {"agree": 4, "disagree": 0, "too_close_to_tell": 1}, "on_each_pair's_order": {"agree": 8, "disagree": 0, "too_close_to_tell": 2}, "mean_difference": 0.004, "mean_absolute_difference_as_percent_of_the_mean_size": 35.3, "mean_absolute_difference_in_changes_between_members_as_percent_of_their_mean_size": 47.1}}}, {"quantity": "the adsorption energy, in eV", "methods_and_checks": ["Plane-wave PAW DFT on slabs in the DFT code, with no zero-point terms. A learned potential proposed the structures, r²SCAN+rVV10 converged them, and any other method is a single point on those. This sort of step missed our check against measurements. Against 3 measured activation energies of hydrides' and HCl's sticking on Si(001) and Ge(001), with zero-point terms added and the lowest of our mechanisms for each, r²SCAN+rVV10 was off by 0.33 eV on average (98% of their mean size), and too low in each. On the same structures the error was 0.26 eV (77%) in HSE06-D3(BJ), 0.21 eV (62%) in rev-vdW-DF2, 0.19 eV (57%) in RPBE. An apparent activation energy of sticking is only a rough measure of the saddle's energy from the gas. RPBE has no dispersion term, so can put a state that dispersion binds, as it does a large adsorbed molecule, far too high. The methods' agreement is therefore also counted without it. A value “on a cluster” is a hybrid's on the slab, corrected to the named method on a cluster that is cut from it, and so isn't independent of that hybrid's."], "members": [{"member": "at the two atoms of one dimer (bare Ge and bare B)", "note": "Its own record lists a doubt. One of its states has partly filled levels, and so no true spin state. Its reaction energy is for the product in which SiHCl₂ goes to the B atom and Cl to the Ge atom, and its other values are for a path on which SiHCl₂ goes to the Ge atom and Cl to the B atom.", "r²SCAN+rVV10": -0.38, "HSE06-D3(BJ)": -0.56, "rev-vdW-DF2": -0.35, "RPBE": 0.34, "ωB97M-V on a cluster": -0.52}, {"member": "at the two atoms of one dimer (bare Ge and bare Ga)", "r²SCAN+rVV10": -0.5, "HSE06-D3(BJ)": -0.69, "rev-vdW-DF2": -0.42, "RPBE": 0.37, "ωB97M-V on a cluster": -0.65}, {"member": "at the two atoms of one dimer (bare Ge and bare Ge)", "r²SCAN+rVV10": -0.38, "HSE06-D3(BJ)": -0.52, "rev-vdW-DF2": -0.35, "RPBE": 0.14, "ωB97M-V on a cluster": -0.51}, {"member": "at the two atoms of one dimer (bare Ge and bare P)", "note": "Its own record lists a doubt.", "r²SCAN+rVV10": -0.37, "HSE06-D3(BJ)": -0.56, "rev-vdW-DF2": -0.35, "RPBE": 0.25, "ωB97M-V on a cluster": -0.52}, {"member": "at the two atoms of one dimer (bare Ge and bare Si)", "r²SCAN+rVV10": -0.43, "HSE06-D3(BJ)": -0.63, "rev-vdW-DF2": -0.4, "RPBE": 0.38, "ωB97M-V on a cluster": -0.6}, {"member": "at the two atoms of one dimer (bare Ge and bare Sn)", "r²SCAN+rVV10": -0.44, "HSE06-D3(BJ)": -0.62, "rev-vdW-DF2": -0.4, "RPBE": 0.26, "ωB97M-V on a cluster": -0.6}], "agreement": {"margin": 0.03, "all methods but RPBE and ωB97M-V on a cluster": {"on_each_member's_sign": {"agree": 6, "disagree": 0}, "on_each_pair's_order": {"agree": 9, "disagree": 0, "too_close_to_tell": 6}}, "all methods": {"on_each_member's_sign": {"agree": 0, "disagree": 6}, "on_each_pair's_order": {"agree": 1, "disagree": 9, "too_close_to_tell": 5}}, "HSE06-D3(BJ) against r²SCAN+rVV10": {"on_each_member's_sign": {"agree": 6, "disagree": 0}, "on_each_pair's_order": {"agree": 11, "disagree": 0, "too_close_to_tell": 4}, "mean_difference": -0.18, "mean_absolute_difference_as_percent_of_the_mean_size": 43.2, "mean_absolute_difference_in_changes_between_members_as_percent_of_their_mean_size": 38.6}, "rev-vdW-DF2 against r²SCAN+rVV10": {"on_each_member's_sign": {"agree": 6, "disagree": 0}, "on_each_pair's_order": {"agree": 9, "disagree": 0, "too_close_to_tell": 6}, "mean_difference": 0.0383, "mean_absolute_difference_as_percent_of_the_mean_size": 9.2, "mean_absolute_difference_in_changes_between_members_as_percent_of_their_mean_size": 37.5}, "RPBE against r²SCAN+rVV10": {"on_each_member's_sign": {"agree": 0, "disagree": 6}, "on_each_pair's_order": {"agree": 1, "disagree": 7, "too_close_to_tell": 7}, "mean_difference": 0.707, "mean_absolute_difference_as_percent_of_the_mean_size": 169.6, "mean_absolute_difference_in_changes_between_members_as_percent_of_their_mean_size": 265.9}, "ωB97M-V on a cluster against r²SCAN+rVV10": {"on_each_member's_sign": {"agree": 6, "disagree": 0}, "on_each_pair's_order": {"agree": 11, "disagree": 0, "too_close_to_tell": 4}, "mean_difference": -0.15, "mean_absolute_difference_as_percent_of_the_mean_size": 36.0, "mean_absolute_difference_in_changes_between_members_as_percent_of_their_mean_size": 29.5}}}, {"quantity": "the reaction energy, in eV"}]}